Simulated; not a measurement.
{"formula": "Ti2CrPd9", "space_group": "P4/mmm", "property": "relaxed structure and formation energy", "method": {"name": "r²SCAN", "program": "dft", "known_error": "On magnetic metals in our tests, it missed measured formation enthalpies by 0.08 eV per atom and volumes by 2% on average. Its competing phases and elements may have used any of our builds. Put on one zero, their energies agreed within 0.13 meV per atom in nine of ten, but about one magnetic run in fifty ended in another state."}, "notes": ["A learned potential took the relaxation's first steps, and DFT finished it. No distortion of lower symmetry was looked for, except any that an order of spins or orbitals brings, so the crystal may be unstable against one.", "The hull is built from a list of measured and predicted phases of these elements, in the same method. Most of those were relaxed by a learned potential and then loosely by DFT, which in a few left the potential's cell as it was.", "In our tests the cohesive energies of 22 transition metals missed by 0.4 eV per atom on average, and a compound carries its elements' errors in proportion.", "The states at the Fermi level are averaged over about 0.1 eV.", "A label such as Pd1 counts that element's sites, in the structure's order.", "Our list of phases has no other structure of this formula, so none was compared.", "r²SCAN puts the magnetic metals Cr, Fe and Co too low in energy beside many of their compounds, so one that has been made can seem unstable, most of all where that element is among its competing phases. In our tests, the formation energies of CoSb, Co₂P, Zr₂Co, HfCo₂, FeGe, FeSi and Cr₃Si lay about 0.1 to 0.2 eV per atom above measured ones, but those of Pt's alloys with Cr or Fe (CrPt₃, FePt, FePt₃ and Fe₃Pt) lay about as far below.", "r²SCAN can give a metal moments that are too large, or that the real one lacks, and can choose the wrong order."], "caution": "Some of these results are doubtful; see the notes after them.", "structure": {"cell": {"a": 3.897, "c": 11.7}, "sites": [["Ti", "2g", 0, 0, 0.3299], ["Cr", "1a", 0, 0, 0], ["Pd", "1c", 0.5, 0.5, 0], ["Pd", "2e", 0, 0.5, 0.5], ["Pd", "2h", 0.5, 0.5, 0.3357], ["Pd", "4i", 0, 0.5, 0.1714]], "relaxed_in": "r²SCAN", "before_relaxation": {"source": "a calculated one from the Alexandria database", "space_group": "P4/mmm", "cell": {"a": 3.924, "c": 11.77}, "sites": [["Ti", "2g", 0, 0, 0.3299], ["Cr", "1a", 0, 0, 0], ["Pd", "1c", 0.5, 0.5, 0], ["Pd", "2e", 0, 0.5, 0.5], ["Pd", "2h", 0.5, 0.5, 0.3347], ["Pd", "4i", 0, 0.5, 0.1697]]}}, "values": {"formation_energy_eV_per_atom": -0.497, "energy_above_hull_meV_per_atom": 0, "cohesive_energy_eV_per_atom": 4.64, "band_gap_eV": 0.0, "states_at_fermi_level_per_eV_per_atom": 0.65, "unenhanced_sommerfeld_coefficient_mJ_per_K2_per_mol_of_atoms": 1.53, "density_g_per_cm3": 10.33, "volume_Å3_per_atom": 14.81, "magnetic_order": "antiferromagnetic", "kind_of_order_is_decided_in_this_method": false, "net_moment_μB_per_formula_unit": 0.0, "dimensions_of_bonding": 3, "is_polar": false, "nearest_neighbours_Å": {"Ti–Pd": 2.69, "Pd–Pd": 2.74, "Cr–Pd": 2.76}, "neighbours": {"Ti": "12 Pd (4 at 2.69, 4 at 2.76 and 4 at 2.79 Å) [cuboctahedron]", "Cr": "12 Pd (4 at 2.76 and 8 at 2.80 Å) [cuboctahedron]", "Pd1": "4 Cr at 2.76 Å and 8 Pd at 2.80 Å [cuboctahedron]", "Pd2": "8 Pd (4 at 2.74 and 4 at 2.76 Å) and 4 Ti at 2.79 Å [cuboctahedron]", "Pd3": "8 Pd at 2.74 Å and 4 Ti at 2.76 Å [cuboctahedron]", "Pd4": "2 Ti at 2.69 Å, 8 Pd (2 at 2.74, 4 at 2.76 and 2 at 2.80 Å) and 2 Cr at 2.80 Å [cuboctahedron]"}, "shortest_distances_of_other_pairs_Å": {"Ti–Cr": 3.86, "Ti–Ti": 3.9, "Cr–Cr": 3.9}, "lowest_mixture_of_other_formulas": [{"formula": "TiPd3", "space_group": "P6_3/mmc", "share_of_atoms": 0.667, "formation_energy_eV_per_atom": -0.658, "structure_is_from": "the Materials Project"}, {"formula": "CrPd3", "space_group": "Pm-3m", "share_of_atoms": 0.333, "formation_energy_eV_per_atom": -0.161, "structure_is_from": "the Materials Project"}], "energy_above_that_mixture_meV_per_atom": -5}, "notes_on_the_results": {"notes": ["The formation energy is relative to ω-Ti (lower in r²SCAN than its usual form), antiferromagnetic bcc Cr and fcc Pd (ferromagnetic in r²SCAN, unlike the real metal; the moments lower that metal by about 10 meV per Pd atom).", "The magnetic order is undecided, since the lowest states are too close to rank with confidence.", "A non-collinear magnetic order, of which none was calculated, is likely to be lower."]}, "run_times": {"relaxation_and_ground_state": ["The learned potential PET-OMat, first guess at the structure, which DFT may not use (12 atoms): 8 s on 4 vCPUs (AMD EPYC).", "r²SCAN single point, 2 runs (12 atoms, spin-polarised): 15 s (50 k-points) and 23 s (256 k-points, light settings) on 4 vCPUs (AMD EPYC).", "r²SCAN single point, 10 runs (spin-polarised): from 15 s (12 atoms, 512 k-points, light settings) to 2.0 min (48 atoms, 160 k-points) on 16 vCPUs (AMD EPYC), summing to 6.2 min.", "r²SCAN relaxation, 3 runs (spin-polarised, 4 steps): from 15 s (12 atoms, 200 k-points) to 1.8 min (48 atoms, 72 k-points) on 16 vCPUs (AMD EPYC), summing to 2.7 min.", "r²SCAN single point with band energies (24 atoms, 243 k-points, bands at 65 k-points, spin-polarised): 62 s on 16 vCPUs (AMD EPYC).", "Together these used 2.7 vCPU-hours."]}}